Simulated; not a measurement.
{"formula": "Sn3GeSe4", "space_group": "Pm", "property": "point defect", "of": {"defect": "Br on Se's site", "site": ["Se", "1a", 0.8991, 0, 0.7574]}, "method": {"name": "r²SCAN+rVV10 supercell at one k-point, searched from several starting structures in PBEsol, corrected for its size, and set against HSE06's band edges", "program": "VASP 6.6.1, with our DFT code for the band edges and the permittivity, and pydefect 0.10.1 for the correction"}, "notes": ["Charges from +3 to −1 were calculated, in a supercell of 48 atoms whose images lie 10.0 Å apart. There, at one mean-value k-point, away from Γ, VASP relaxed 17 defect structures with PBEsol, and then, with r²SCAN+rVV10, the best at each charge that the defect held. A relaxation stops, often at its first step in the second functional, once it is predicted to gain under 4 meV more in the first or 8 meV in the second, and that gain is counted. One that runs out of steps may have up to 50 meV left. The size correction (after Kumagai and Oba) uses a static permittivity of 24 to 34 by axis. Of three sites it is on the one that is lowest at a charge of +1, by 0.05 and 0.08 eV in PBEsol. Its other charges were started only there, and on another site its levels may differ. Of the four sites that Se has, only three were calculated.", "Only the nearest neighbours are listed, so longer bonds may be left out."], "caution": "Some of these results are doubtful; see the notes after them.", "structure": {"cell": {"a": 4.579, "b": 4.039, "c": 11.367, "beta": 90.19}, "sites": [["Sn", "1a", 0, 0, 0], ["Sn", "1a", 0.2706, 0, 0.4906], ["Sn", "1b", 0.4959, 0.5, 0.7297], ["Ge", "1b", 0.7556, 0.5, 0.2351], ["Se", "1a", 0.3972, 0, 0.2528], ["Se", "1a", 0.8991, 0, 0.7574], ["Se", "1b", 0.4025, 0.5, 0.9668], ["Se", "1b", 0.8691, 0.5, 0.4547]], "relaxed_in": "r²SCAN+rVV10", "starting_structure": "a calculated one from the Open Quantum Materials Database"}, "values": {"stable_charges": null, "transition_levels": null, "formation_energy_with_fermi_level_at_valence_band_top_eV": null, "formation_energy_with_fermi_level_in_mid_gap_eV": null}, "ground_state": {"method": "r²SCAN+rVV10", "program": "our DFT code", "energy_above_hull_meV_per_atom": 14, "magnetic_order": "none"}, "notes_on_the_results": {"notes": ["The band edges are HSE06's, by our DFT code, 0.9 eV apart. Aligned by the mean electrostatic potential, HSE06's valence-band top lies 0.11 eV below r²SCAN+rVV10's, and its conduction-band bottom 0.07 eV above r²SCAN+rVV10's, whose gap is 0.77 eV with the supercell's settings. These values leave out spin–orbit coupling, which narrows the ground state's gap by 0.03 eV. Unless it is said below, a deep level stays put while those edges move, so its depth changes by that edge's shift.", "The defect's levels aren't settled, since at a charge of −1 the whole cell rearranged. Started from the same rearrangement, the perfect supercell gains nothing that matters in PBEsol, so the rearrangement is the defect's own, and reaches too far for this cell.", "The study goes on without counting those runs of the defect, so none of the numbers below is settled. That leaves no calculated state at a charge of −1, though one there may be stable. It may lie far lower, so any formation energy below may be far too high, and any charge beyond those that were calculated is a guess. As the Fermi level rises through the gap, the defect's charge goes from +1 to 0. (+1/0) is shallow: no deeper state of its electron was found, and a hydrogen-like model with a calculated band mass of 0.27 free-electron masses binds it by under 0.01 eV.", "At a charge of +1, it has 6 Sn at 2.98 to 3.52 Å, where Se had 6 Sn at 2.75 to 3.48 Å.", "Formation energy, not settled: 0.58 eV with the Fermi level in mid-gap (0.11 eV at the valence-band top and 1.05 eV at the conduction-band bottom), under the conditions of growth that favour the defect most, with chemical potentials, counted from the elements at 0 K, of −1.08 eV for Br and −0.48 eV for Se, in equilibrium with Br₂ gas at 1000 K and 1 bar, elemental Ge and solid GeSe from Alexandria. These energies put the crystal 14 meV per atom above its competing phases of other formulas, which is within the functional's error, so it is taken as level with them, which narrows the chemical potentials' range or fixes them.", "At a charge of −1 at least one starting structure didn't settle, or rearranged the whole cell, and is left out. At a charge of −1 the extra electrons spread widely from each of the search's usual starting structures that settled in PBEsol, whose conduction band lies too low. So four distorted starting structures were relaxed again at a k-point where that band lies 0.10 eV higher. None gave a settled structure with those electrons localised in the gap. A DX centre isn't ruled out.", "These further numbers aren't settled. A state at a charge of −1 isn't counted, since the whole cell rearranged, and some of the charge is in a band. If it is counted, then by r²SCAN+rVV10's own states, at +1 and −1, the uncounted state at a charge of −1 misses being stable by 0.55 eV. A carrier in a wide orbital is counted from its band edge there, and moves with it from r²SCAN to HSE06. The energy of so spread an electron depends on the cell. At its one k-point, the perfect crystal's lowest empty level lies 0.41 eV above the conduction-band bottom. In PBEsol the perfect supercell rearranges too, and falls by 1.07 eV, so a rearranged cell's energy may include a gain that isn't the defect's.", "The test by which the rearrangement is called the defect's own counts from a perfect supercell that had already rearranged with no defect. By PBEsol, that cell's atoms had moved by 0.42 Å in the root mean square, and it had fallen by 1.07 eV (22 meV per atom). So at the search's rough settings the crystal itself isn't stable, and the rearrangement may not be the defect's own.", "The remaining notes are on the crystal's structure and ground state.", "At its size, the gap in r²SCAN+rVV10 is typically 20 to 40% too narrow, by our tests, and can be under half the real one."], "on_the_method": {"known_error": "Twenty donors' levels were 0.15 eV from measured ones on average, but the seven deeper than 0.1 eV were 0.4 off and the worst 1.4; formation energies were 0.5 eV off for Schottky and Frenkel pairs, nearly all in halides, and a like calculation of neutral oxygen vacancies was 0.8 eV off."}}, "run_times": {"this_property": ["Our DFT code, r²SCAN single point, 2 runs (8 atoms): 15 s (50 k-points) and 37 s (192 k-points) on 4 vCPUs (AMD EPYC).", "Our DFT code, r²SCAN single point with band energies (8 atoms, 100 k-points, bands at 178 k-points): 15 s on 16 vCPUs (AMD EPYC).", "Our DFT code, r²SCAN single point with band energies, 2 runs (8 atoms, 100 k-points): 30 s (bands at 56 k-points) and 32 s (bands at 68 k-points) on 4 vCPUs (AMD EPYC).", "Our DFT code, HSE06 single point with band energies (8 atoms, 72 k-points, bands at 6 k-points): 3.5 min on 16 vCPUs (AMD EPYC).", "Our DFT code, r²SCAN single point with band energies (8 atoms, 96 k-points, bands at 4 k-points): 16 s on 4 vCPUs (AMD EPYC).", "Our DFT code, r²SCAN DFPT Γ-point phonons, permittivity and Born charges with their ground state (8 atoms, 100 k-points, 840-point k-mesh for the density and further k-points of its own for the field's response): 3.2 min on 16 vCPUs (AMD EPYC).", "pydefect, finite-size charge corrections, 17 runs: 2 to 3 s each on 4 vCPUs (AMD EPYC), summing to 41 s.", "Its runs, timed or not, include those on the perfect crystal, and any on an element, but not those behind its hull of competing phases."]}}